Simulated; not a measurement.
{"material": "amorphous SiO₂/largely crystalline HfO₂ with an oxide layer of 50% Ba and 50% Tl", "family": "dipole layers between amorphous silica and largely crystalline hafnia", "design": {"dopant": "Tl", "codopant": "Ba", "share": 50}, "added_cations_1e14_per_cm2": {"Ba": 3.63, "Tl": 3.63}, "method": "Learned potentials made this structure. NEP89 quenched the two films, and PET-MAD relaxed them, and then, with every mass set to 25 u, melted the middle of the stack at 5000 K, held it at 3200 K for 4.5 ps, cooled it to 1400 K in 9 ps and then to 100 K, and relaxed it. r²SCAN at 500 eV (PAW, Γ point, dipole correction) then relaxed it for up to 12 steps, towards 0.12 eV/Å. Atoms tagged 0 stayed where the potentials put them, and those tagged 2 moved as one body. The undoped stacks' and crystalline oxides' values were calculated beforehand in the DFT code, with the same PAW files. A threshold shift is the vacuum step of a blank, which is the same stack with a layer of HfO₂, less this stack's.", "check_against_measurements": "This method missed its check: for six elements, differences between mean shifts were 0.32 V off, where 0.25 was allowed and predicting no change gives 0.44. That supports a large change's direction, and not its size. The other quantities are unchecked. No measured shift was compared for Ba. No measured shift was compared for Tl.", "limits": "There is no silicon channel, gate metal or fixed charge, and the layer was put at the interface by hand. The potentials have no explicit long-range electrostatics. PET-MAD's energies favour large dipoles more than r²SCAN's do, so it probably exaggerates differences between layers. The slab's free faces can set its gap. The melt's height is fixed by an assumed volume for each oxide, which the added thickness mostly repeats.", "note": "This is one small glass. Its step scatters from glass to glass by 0.6 to 1.2 V, depending on the layer, so only the mean of many is a prediction. A state's shares are as the DFT code divides it among the atoms, and another division would give other shares.", "zero_of_the_shifts": "The blank only adds HfO₂ to HfO₂, which should shift nothing, yet its vacuum step lies 0.26 ± 0.05 V from that of the stack with no layer, for an unknown cause. So the zero of these shifts is unsure by about that much, and those from the blank were mostly more negative than the measured ones.", "threshold_shift_of_all_cells_V": {"mean": -1.198, "standard_error": 0.087, "cells": 123, "mean_from_the_stack_with_no_layer": -0.944}, "r2SCAN": {"vacuum_step_hafnia_less_silica_eV": -1.436, "slab_gap_eV": 3.13, "highest_filled_state_shares": {"Si": 0.01, "O": 0.6, "Hf": 0.03, "Tl": 0.35, "Ba": 0.01}, "lowest_empty_state_shares": {"Si": 0.0, "O": 0.41, "Hf": 0.58, "Tl": 0.0, "Ba": 0.0}, "threshold_shift_V": 0.584, "largest_force_left_eV_per_angstrom": 0.636, "dopants": {"Ba": {"effective_coordination_number": 4.88, "oxygen_bond_angstrom": 2.673, "share_of_its_oxygens_on_Si": 0.5, "share_of_its_oxygens_on_Hf": 0.62}, "Tl": {"effective_coordination_number": 2.56, "oxygen_bond_angstrom": 2.468, "share_of_its_oxygens_on_Si": 0.6, "share_of_its_oxygens_on_Hf": 0.5}}, "Si_O_Si_bridges": 44, "oxygens_on_one_Si": 8, "O_O_bonds": 0}, "structure_from_the_learned_potentials": {"cell_angstrom": [10.5, 10.5, 30.0], "elements": "Si O Si O O O O O O Si O O O O Si Si O Si O Si O O O O Si O Si Si O O Si O O Si Si Si O O O Si O Si O O O Si Si Si Si O O O O O O O O O O O Si Si O O Si O O Si O O O O O O O Hf Hf O O Hf O O O Hf O O Hf O Hf O O Hf O Hf O O Hf Hf O O Hf O O Hf O O O O Hf Hf Hf O O O O O Hf O Hf O O O O O O O O Hf Hf O O O Hf Hf Hf O O O O O O Hf Hf O O Tl Ba O O Ba O Ba Tl Tl Ba Tl O O", "tags": "00010100001101010001111001111001111101100101001000011001000111011110001111212111112121212121211111221211212122221112212222211211122122121222122211111111111111", "positions_angstrom": [[9.522, 5.212, 6.717], [1.116, 10.161, 7.927], [8.882, 2.516, 6.71], [0.069, 5.536, 12.063], [2.77, 6.05, 5.884], [9.322, 0.711, 15.138], [8.828, 3.955, 5.933], [6.67, 3.954, 9.283], [2.35, 8.626, 6.002], [1.227, 9.735, 6.338], [0.946, 7.257, 10.278], [8.488, 2.403, 13.104], [7.623, 1.512, 6.443], [4.131, 8.347, 10.3], [9.323, 7.994, 6.657], [3.388, 4.532, 9.468], [2.025, 3.406, 5.622], [4.542, 7.228, 9.168], [2.175, 1.933, 7.673], [3.514, 9.856, 10.621], [8.44, 1.06, 10.802], [0.862, 1.328, 10.146], [2.152, 9.988, 11.56], [5.944, 7.46, 8.349], [6.15, 8.318, 6.969], [4.734, 10.435, 11.518], [8.989, 5.534, 11.525], [9.984, 7.758, 9.779], [3.131, 0.272, 9.358], [8.635, 5.38, 8.084], [1.447, 2.0, 6.215], [7.03, 9.356, 10.802], [6.305, 2.426, 11.279], [6.094, 9.755, 12.098], [9.78, 1.65, 13.925], [1.359, 1.003, 11.722], [1.71, 0.561, 5.495], [4.233, 3.194, 9.844], [5.723, 8.636, 13.209], [3.375, 7.465, 6.453], [9.518, 6.581, 5.874], [7.562, 1.669, 12.017], [7.717, 8.217, 6.549], [4.456, 5.762, 9.83], [3.365, 7.484, 8.078], [2.111, 4.739, 6.598], [1.439, 6.064, 11.305], [8.258, 4.146, 9.06], [6.875, 0.624, 7.609], [3.033, 4.495, 7.894], [9.944, 7.774, 8.163], [6.884, 0.445, 12.868], [2.373, 2.08, 12.264], [5.924, 9.937, 7.061], [8.842, 2.826, 8.308], [9.637, 9.279, 10.234], [4.935, 7.755, 5.998], [0.576, 4.932, 7.097], [10.242, 9.147, 5.968], [7.18, 7.607, 15.205], [8.289, 10.137, 10.059], [5.779, 2.694, 9.74], [5.98, 1.523, 8.601], [8.88, 6.828, 10.51], [5.748, 8.256, 14.911], [8.937, 4.243, 10.508], [7.832, 5.524, 12.601], [1.67, 0.915, 8.825], [10.326, 1.927, 6.338], [8.086, 10.448, 8.454], [2.092, 4.832, 10.387], [2.537, 6.55, 12.359], [8.791, 6.732, 18.408], [1.064, 8.623, 20.132], [1.446, 4.667, 24.501], [10.169, 10.233, 20.219], [8.451, 6.112, 22.971], [6.276, 6.346, 19.903], [6.573, 0.331, 18.831], [10.193, 7.009, 19.784], [0.112, 2.898, 14.537], [1.328, 0.922, 20.884], [6.694, 2.276, 22.495], [10.108, 3.846, 20.874], [1.439, 2.224, 24.438], [8.922, 5.617, 20.718], [3.195, 3.519, 24.077], [1.117, 5.664, 20.874], [6.696, 3.526, 24.081], [8.454, 3.245, 20.053], [4.949, 9.918, 24.497], [3.143, 1.686, 20.26], [10.193, 7.519, 22.48], [3.146, 8.537, 20.026], [6.242, 5.349, 17.439], [10.028, 0.145, 18.392], [6.797, 8.236, 20.219], [4.937, 3.525, 17.349], [6.699, 10.246, 22.684], [8.452, 9.924, 24.495], [6.854, 1.806, 20.137], [3.199, 4.99, 22.685], [3.473, 3.265, 19.167], [4.962, 10.149, 17.804], [10.196, 10.245, 22.674], [8.798, 4.122, 17.388], [3.194, 2.269, 22.49], [3.603, 5.202, 17.541], [4.949, 0.861, 22.975], [10.199, 8.773, 24.063], [1.447, 0.858, 22.963], [10.188, 2.273, 22.484], [3.329, 0.019, 19.203], [6.273, 8.347, 18.257], [8.509, 0.794, 20.903], [8.447, 2.231, 24.447], [4.949, 6.108, 22.974], [5.508, 9.596, 15.866], [3.2, 8.771, 24.068], [6.709, 7.524, 22.489], [3.202, 7.518, 22.485], [3.201, 10.242, 22.677], [4.943, 4.67, 24.505], [1.004, 6.24, 18.36], [4.994, 8.885, 20.685], [1.448, 7.476, 24.433], [0.908, 3.436, 19.5], [2.29, 5.033, 19.245], [4.999, 6.683, 18.274], [8.459, 7.48, 24.446], [6.698, 4.997, 22.692], [5.0, 1.329, 20.902], [8.447, 0.865, 22.969], [1.448, 6.104, 22.967], [7.787, 4.946, 18.801], [4.942, 2.226, 24.451], [8.836, 8.633, 20.283], [4.954, 7.477, 24.444], [8.448, 4.674, 24.502], [10.198, 4.991, 22.681], [3.599, 6.5, 19.863], [6.704, 8.774, 24.073], [10.194, 3.52, 24.073], [1.45, 9.918, 24.488], [4.524, 7.203, 14.984], [2.027, 6.432, 16.02], [10.45, 2.312, 17.12], [3.718, 8.349, 18.064], [0.097, 0.809, 12.735], [5.038, 5.767, 12.846], [6.278, 3.249, 18.861], [7.813, 4.968, 15.192], [2.327, 8.62, 13.745], [2.116, 3.744, 13.788], [8.426, 9.293, 16.726], [4.677, 1.496, 14.503], [5.451, 3.636, 15.459], [4.539, 1.507, 17.148]]}, "structure_after_r2SCAN": {"cell_angstrom": [10.5, 10.5, 30.0], "elements": "Si O Si O O O O O O Si O O O O Si Si O Si O Si O O O O Si O Si Si O O Si O O Si Si Si O O O Si O Si O O O Si Si Si Si O O O O O O O O O O O Si Si O O Si O O Si O O O O O O O Hf Hf O O Hf O O O Hf O O Hf O Hf O O Hf O Hf O O Hf Hf O O Hf O O Hf O O O O Hf Hf Hf O O O O O Hf O Hf O O O O O O O O Hf Hf O O O Hf Hf Hf O O O O O O Hf Hf O O Tl Ba O O Ba O Ba Tl Tl Ba Tl O O", "tags": "00010100001101010001111001111001111101100101001000011001000111011110001111212111112121212121211111221211212122221112212222211211122122121222122211111111111111", "positions_angstrom": [[9.522, 5.212, 6.717], [1.116, 10.161, 7.927], [8.882, 2.516, 6.71], [0.115, 5.58, 12.043], [2.77, 6.05, 5.884], [9.546, 0.943, 15.081], [8.828, 3.955, 5.933], [6.67, 3.954, 9.283], [2.35, 8.626, 6.002], [1.227, 9.735, 6.338], [1.008, 7.299, 10.266], [8.456, 2.428, 13.04], [7.623, 1.512, 6.443], [4.116, 8.344, 10.284], [9.323, 7.994, 6.657], [3.399, 4.543, 9.464], [2.025, 3.406, 5.622], [4.542, 7.228, 9.168], [2.175, 1.933, 7.673], [3.514, 9.845, 10.599], [8.434, 1.06, 10.772], [0.86, 1.348, 10.125], [2.146, 9.977, 11.526], [5.944, 7.46, 8.349], [6.15, 8.318, 6.969], [4.754, 10.355, 11.523], [9.057, 5.554, 11.454], [10.043, 7.794, 9.769], [3.145, 0.283, 9.351], [8.635, 5.38, 8.084], [1.447, 2.0, 6.215], [7.07, 9.318, 10.735], [6.281, 2.404, 11.27], [6.144, 9.675, 12.031], [9.834, 1.823, 13.788], [1.402, 1.012, 11.67], [1.71, 0.561, 5.495], [4.229, 3.194, 9.832], [5.842, 8.488, 13.105], [3.375, 7.465, 6.453], [9.518, 6.581, 5.874], [7.547, 1.643, 11.984], [7.717, 8.217, 6.549], [4.474, 5.755, 9.8], [3.365, 7.484, 8.078], [2.111, 4.739, 6.598], [1.502, 6.112, 11.299], [8.258, 4.146, 9.06], [6.875, 0.624, 7.609], [3.033, 4.495, 7.894], [9.944, 7.774, 8.163], [6.907, 0.384, 12.813], [2.5, 2.034, 12.164], [5.924, 9.937, 7.061], [8.842, 2.826, 8.308], [9.696, 9.315, 10.226], [4.935, 7.755, 5.998], [0.576, 4.932, 7.097], [10.242, 9.147, 5.968], [7.914, 7.814, 14.717], [8.326, 10.134, 10.036], [5.769, 2.695, 9.728], [5.98, 1.523, 8.601], [8.938, 6.859, 10.481], [6.369, 8.249, 14.738], [9.003, 4.251, 10.468], [7.891, 5.5, 12.513], [1.67, 0.915, 8.825], [10.326, 1.927, 6.338], [8.086, 10.448, 8.454], [2.105, 4.852, 10.388], [2.608, 6.563, 12.357], [9.24, 6.753, 18.084], [1.68, 8.483, 19.633], [2.101, 4.541, 24.024], [10.835, 10.127, 19.779], [9.107, 5.986, 22.494], [6.788, 6.207, 19.352], [7.283, 0.243, 18.366], [10.766, 6.915, 19.37], [0.137, 3.152, 14.247], [1.99, 0.758, 20.449], [7.35, 2.151, 22.018], [10.789, 3.719, 20.426], [2.095, 2.098, 23.962], [9.52, 5.511, 20.301], [3.85, 3.394, 23.601], [1.738, 5.557, 20.415], [7.351, 3.4, 23.605], [9.143, 3.126, 19.618], [5.604, 9.792, 24.021], [3.742, 1.695, 19.817], [10.848, 7.393, 22.004], [3.787, 8.498, 19.591], [6.835, 5.197, 16.967], [10.714, 0.109, 17.971], [7.46, 8.02, 19.627], [5.52, 3.486, 16.95], [7.354, 10.12, 22.208], [9.107, 9.798, 24.019], [7.506, 1.691, 19.692], [3.854, 4.864, 22.209], [4.244, 3.314, 18.797], [5.559, 10.12, 17.485], [10.851, 10.12, 22.197], [9.492, 4.188, 17.091], [3.849, 2.143, 22.013], [4.09, 5.109, 17.025], [5.605, 0.735, 22.499], [10.854, 8.647, 23.587], [2.102, 0.732, 22.486], [10.843, 2.147, 22.007], [3.92, -0.002, 18.819], [6.848, 8.264, 17.711], [9.172, 0.695, 20.444], [9.103, 2.105, 23.97], [5.605, 5.983, 22.498], [6.046, 9.643, 15.535], [3.856, 8.646, 23.591], [7.365, 7.399, 22.012], [3.858, 7.392, 22.008], [3.856, 10.116, 22.2], [5.598, 4.544, 24.029], [1.465, 5.96, 17.926], [5.696, 8.811, 20.104], [2.104, 7.35, 23.957], [1.748, 3.185, 19.24], [2.96, 4.958, 18.821], [5.518, 6.68, 17.523], [9.114, 7.355, 23.969], [7.354, 4.871, 22.215], [5.626, 1.264, 20.421], [9.102, 0.739, 22.492], [2.104, 5.978, 22.49], [8.315, 4.836, 18.464], [5.597, 2.101, 23.975], [9.479, 8.555, 19.866], [5.61, 7.351, 23.967], [9.104, 4.549, 24.026], [10.853, 4.865, 22.205], [4.169, 6.497, 19.278], [7.36, 8.648, 23.597], [10.85, 3.395, 23.597], [2.105, 9.792, 24.012], [5.415, 7.049, 15.321], [2.336, 6.406, 15.773], [11.035, 2.328, 16.808], [4.258, 8.384, 17.613], [0.129, 0.907, 12.662], [5.355, 5.42, 13.037], [6.962, 3.132, 18.409], [8.6, 5.188, 14.948], [2.786, 8.652, 13.606], [2.237, 3.774, 13.561], [8.976, 9.39, 16.454], [4.735, 1.413, 14.342], [5.716, 3.604, 14.98], [5.123, 1.484, 16.843]]}, "run_times": ["melt and quench of 2 cells with the learned potential PET-MAD, 64 runs (158 atoms): 1,939 to 5,186 s each on 4 vCPUs (AMD EPYC, Intel Xeon).", "r²SCAN relaxation, 123 runs (158 atoms): 122 to 1,612 s each on 16 vCPUs (AMD EPYC, Intel Xeon).", "HSE06 single point, 4 runs (158 atoms): 371 to 1,193 s each on 16 vCPUs (AMD EPYC, Intel Xeon)."]}